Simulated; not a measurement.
{"series": "Wet etching of GeF₃–OSiH₃, with 3 further water molecules", "what_changes": "the etchant", "about": "These values are gathered from the members' own records, and the series may have further members that aren't given here. A pair of members is compared in the methods that have both. The methods disagree on it if two put it in opposite orders, each by more than any stated margin, and it's otherwise too close to tell if one is within that margin. Signs are counted likewise. A percentage is null where the mean size is within the margin. Agreement between methods doesn't show that they're right.", "quantities": [{"quantity": "the free energy of the whole reaction with the neutral reagent, between separate molecules with no explicit water at 25 °C, in kJ/mol", "methods_and_checks": ["Each cluster is a free molecule, whose name gives the bond that breaks after a dash, or as atoms 1 and 2 of its SMILES, and one step's rate isn't a film's etch rate. The functionals' values are def2-TZVPD single points by PySCF 2.15.1, in SMD water unless another continuum is named, on B3LYP-D4's structures, which a learned potential proposed, and with B3LYP-D4's vibrations. Any CCSD(T) is Psi4 1.11's DLPNO, with MP2's correction to the basis limit and ωB97M-V's solvation. The separate reactants are the cluster alone, and the etchant with its waters, each at 1 mol/L but for water, which is pure.", "Against eight measured equilibria, ωB97M-V's net reactions are 28 kJ/mol (109%) too favourable for the four in which HF replaces a borate's OH, and 6 (47%) off on average for the rest.", {"for": ["HF"], "about": "Against the NBS tables (Wagman et al., J. Phys. Chem. Ref. Data 11, Suppl. 2, 1982), ωB97M-V in SMD hydrates a lone HF 14 kJ/mol (43%) too weakly, and a water 4 kJ/mol (16%) too strongly, which by itself makes the side with HF too high."}], "members": [{"member": "water", "ωB97M-V": -7.8, "PBE0-D3(BJ)": -8.0, "r²SCAN-D4": -9.6, "LC-ωPBE-D3(BJ)": -5.7, "CCSD(T)": -6.1, "ωB97M-V in C-PCM": -4.5}, {"member": "HF", "ωB97M-V": -3.0, "PBE0-D3(BJ)": -2.0, "r²SCAN-D4": -7.4, "LC-ωPBE-D3(BJ)": -0.4, "CCSD(T)": 1.3, "ωB97M-V in C-PCM": 3.7}, {"member": "H₃PO₄", "ωB97M-V": 19.2, "PBE0-D3(BJ)": 19.1, "r²SCAN-D4": 18.2, "LC-ωPBE-D3(BJ)": 20.0, "CCSD(T)": 20.9, "ωB97M-V in C-PCM": 22.7}, {"member": "HCl", "ωB97M-V": -17.3, "PBE0-D3(BJ)": -21.0, "r²SCAN-D4": -19.2, "LC-ωPBE-D3(BJ)": -13.8, "CCSD(T)": -13.7, "ωB97M-V in C-PCM": -13.1}, {"member": "H₂O₂, keeping its O–O bond", "ωB97M-V": 28.3, "PBE0-D3(BJ)": 28.9, "r²SCAN-D4": 22.9, "LC-ωPBE-D3(BJ)": 33.2, "CCSD(T)": 28.8, "ωB97M-V in C-PCM": 29.9}], "agreement": {"margin": 4.0, "all methods": {"on_each_member's_sign": {"agree": 4, "disagree": 0, "too_close_to_tell": 1}, "on_each_pair's_order": {"agree": 9, "disagree": 0, "too_close_to_tell": 1}}, "PBE0-D3(BJ) against ωB97M-V": {"on_each_member's_sign": {"agree": 4, "disagree": 0, "too_close_to_tell": 1}, "on_each_pair's_order": {"agree": 10, "disagree": 0}, "mean_difference": -0.48, "mean_absolute_difference_as_percent_of_the_mean_size": 7.4, "mean_absolute_difference_in_changes_between_members_as_percent_of_their_mean_size": 8.6}, "r²SCAN-D4 against ωB97M-V": {"on_each_member's_sign": {"agree": 4, "disagree": 0, "too_close_to_tell": 1}, "on_each_pair's_order": {"agree": 9, "disagree": 0, "too_close_to_tell": 1}, "mean_difference": -2.9, "mean_absolute_difference_as_percent_of_the_mean_size": 19.2, "mean_absolute_difference_in_changes_between_members_as_percent_of_their_mean_size": 9.6}, "LC-ωPBE-D3(BJ) against ωB97M-V": {"on_each_member's_sign": {"agree": 4, "disagree": 0, "too_close_to_tell": 1}, "on_each_pair's_order": {"agree": 10, "disagree": 0}, "mean_difference": 2.78, "mean_absolute_difference_as_percent_of_the_mean_size": 18.4, "mean_absolute_difference_in_changes_between_members_as_percent_of_their_mean_size": 8.1}, "CCSD(T) against ωB97M-V": {"on_each_member's_sign": {"agree": 4, "disagree": 0, "too_close_to_tell": 1}, "on_each_pair's_order": {"agree": 10, "disagree": 0}, "mean_difference": 2.36, "mean_absolute_difference_as_percent_of_the_mean_size": 15.6, "mean_absolute_difference_in_changes_between_members_as_percent_of_their_mean_size": 8.0}, "ωB97M-V in C-PCM against ωB97M-V": {"on_each_member's_sign": {"agree": 4, "disagree": 0, "too_close_to_tell": 1}, "on_each_pair's_order": {"agree": 10, "disagree": 0}, "mean_difference": 3.86, "mean_absolute_difference_as_percent_of_the_mean_size": 25.5, "mean_absolute_difference_in_changes_between_members_as_percent_of_their_mean_size": 9.4}}}, {"quantity": "the free-energy barrier at 25 °C, in kJ/mol, as the largest rise from the separate reactants, their complex or an intermediate", "methods_and_checks": ["Each cluster is a free molecule, whose name gives the bond that breaks after a dash, or as atoms 1 and 2 of its SMILES, and one step's rate isn't a film's etch rate. The functionals' values are def2-TZVPD single points by PySCF 2.15.1, in SMD water unless another continuum is named, on B3LYP-D4's structures, which a learned potential proposed, and with B3LYP-D4's vibrations. Any CCSD(T) is Psi4 1.11's DLPNO, with MP2's correction to the basis limit and ωB97M-V's solvation. The separate reactants are the cluster alone, and the etchant with its waters, each at 1 mol/L but for water, which is pure. Every method's barrier is along the path whose top is the lowest found by ωB97M-V, though it may start from a minimum beside that path, and every method's highest free energy is on that same path, which needn't be the lowest by the other methods. These calculations missed their check against measurements. ωB97M-V's barriers are 13 kJ/mol (17%) off on average for molecules in water, and order 49 of 53 clearly different pairs rightly, but its differences are about as far off as the measured ones are large. Against films' etch rates it's 27 kJ/mol (30%) off for Si, Ge and their compounds, and 44 (54%) too low for metals' oxides. It orders only 24 of 35 clear pairs of films rightly, and wrongly makes nitride faster than silica in dilute HF, and Ge slower than Si in H₂O₂.", {"for": ["OH⁻", "H₃O⁺ (hydrolysis)"], "about": "Water's own path also runs in such a bath, so a barrier above water's doesn't mean that this etchant slows the step."}, {"for": ["HF with H₃O⁺", "HCl"], "about": "The etchant's parts start together, and the cost of bringing them together from a dilute bath is left out."}], "members": [{"member": "OH⁻", "note": "Associative. Its record lists a doubt.", "ωB97M-V": 38.5, "PBE0-D3(BJ)": 40.5, "r²SCAN-D4": 35.6, "LC-ωPBE-D3(BJ)": 42.0, "ωB97M-V in C-PCM": 45.5}, {"member": "H₃O⁺ (hydrolysis)", "note": "Associative. Its record lists a doubt.", "ωB97M-V": 48.6, "PBE0-D3(BJ)": 48.7, "r²SCAN-D4": 51.0, "LC-ωPBE-D3(BJ)": 48.9, "ωB97M-V in C-PCM": 56.0}, {"member": "HF", "note": "Associative.", "ωB97M-V": 44.6, "PBE0-D3(BJ)": 37.8, "r²SCAN-D4": 42.1, "LC-ωPBE-D3(BJ)": 41.5, "ωB97M-V in C-PCM": 47.2}, {"member": "F⁻", "note": "Associative.", "ωB97M-V": 41.2, "PBE0-D3(BJ)": 41.7, "r²SCAN-D4": 43.0, "LC-ωPBE-D3(BJ)": 42.5, "ωB97M-V in C-PCM": 47.8}, {"member": "HF₂⁻", "note": "Associative.", "ωB97M-V": 46.7, "PBE0-D3(BJ)": 43.4, "r²SCAN-D4": 49.8, "LC-ωPBE-D3(BJ)": 48.8, "ωB97M-V in C-PCM": 45.4}, {"member": "HF with H₃O⁺", "note": "Associative. Its zero leaves out the coming together of HF and H₃O⁺ from a dilute bath, whose free energy is +21 kJ/mol by ωB97M-V at 1 mol/L, from three waters round each. Its record lists a doubt.", "ωB97M-V": 33.8, "PBE0-D3(BJ)": 34.8, "r²SCAN-D4": 30.6, "LC-ωPBE-D3(BJ)": 34.5, "ωB97M-V in C-PCM": 44.4}, {"member": "H₃PO₄", "note": "Associative.", "ωB97M-V": 53.6, "PBE0-D3(BJ)": 48.1, "r²SCAN-D4": 52.9, "LC-ωPBE-D3(BJ)": 51.9, "ωB97M-V in C-PCM": 57.9}, {"member": "HCl", "note": "Associative. Its zero leaves out the coming together of Cl⁻ and H₃O⁺ from a dilute bath, whose free energy is +22 kJ/mol by ωB97M-V at 1 mol/L, from three waters round each.", "ωB97M-V": 38.5, "PBE0-D3(BJ)": 32.1, "r²SCAN-D4": 35.1, "LC-ωPBE-D3(BJ)": 35.1, "ωB97M-V in C-PCM": 43.1}, {"member": "H₂O₂, keeping its O–O bond", "note": "Associative.", "ωB97M-V": 52.6, "PBE0-D3(BJ)": 43.4, "r²SCAN-D4": 45.9, "LC-ωPBE-D3(BJ)": 51.3, "ωB97M-V in C-PCM": 49.3}], "agreement": {"margin": 4.0, "all methods": {"on_each_member's_sign": {"agree": 9, "disagree": 0}, "on_each_pair's_order": {"agree": 12, "disagree": 0, "too_close_to_tell": 24}}, "PBE0-D3(BJ) against ωB97M-V": {"on_each_member's_sign": {"agree": 9, "disagree": 0}, "on_each_pair's_order": {"agree": 18, "disagree": 0, "too_close_to_tell": 18}, "mean_difference": -3.07, "mean_absolute_difference_as_percent_of_the_mean_size": 8.7, "mean_absolute_difference_in_changes_between_members_as_percent_of_their_mean_size": 59.5}, "r²SCAN-D4 against ωB97M-V": {"on_each_member's_sign": {"agree": 9, "disagree": 0}, "on_each_pair's_order": {"agree": 22, "disagree": 0, "too_close_to_tell": 14}, "mean_difference": -1.34, "mean_absolute_difference_as_percent_of_the_mean_size": 6.7, "mean_absolute_difference_in_changes_between_members_as_percent_of_their_mean_size": 46.7}, "LC-ωPBE-D3(BJ) against ωB97M-V": {"on_each_member's_sign": {"agree": 9, "disagree": 0}, "on_each_pair's_order": {"agree": 22, "disagree": 0, "too_close_to_tell": 14}, "mean_difference": -0.178, "mean_absolute_difference_as_percent_of_the_mean_size": 4.4, "mean_absolute_difference_in_changes_between_members_as_percent_of_their_mean_size": 34.8}, "ωB97M-V in C-PCM against ωB97M-V": {"on_each_member's_sign": {"agree": 9, "disagree": 0}, "on_each_pair's_order": {"agree": 13, "disagree": 0, "too_close_to_tell": 23}, "mean_difference": 4.28, "mean_absolute_difference_as_percent_of_the_mean_size": 12.0, "mean_absolute_difference_in_changes_between_members_as_percent_of_their_mean_size": 63.0}}}, {"quantity": "the path's highest free energy above the separate reactants at 25 °C, in kJ/mol", "methods_and_checks": ["Each cluster is a free molecule, whose name gives the bond that breaks after a dash, or as atoms 1 and 2 of its SMILES, and one step's rate isn't a film's etch rate. The functionals' values are def2-TZVPD single points by PySCF 2.15.1, in SMD water unless another continuum is named, on B3LYP-D4's structures, which a learned potential proposed, and with B3LYP-D4's vibrations. Any CCSD(T) is Psi4 1.11's DLPNO, with MP2's correction to the basis limit and ωB97M-V's solvation. The separate reactants are the cluster alone, and the etchant with its waters, each at 1 mol/L but for water, which is pure. Every method's barrier is along the path whose top is the lowest found by ωB97M-V, though it may start from a minimum beside that path, and every method's highest free energy is on that same path, which needn't be the lowest by the other methods. These calculations missed their check against measurements. ωB97M-V's barriers are 13 kJ/mol (17%) off on average for molecules in water, and order 49 of 53 clearly different pairs rightly, but its differences are about as far off as the measured ones are large. Against films' etch rates it's 27 kJ/mol (30%) off for Si, Ge and their compounds, and 44 (54%) too low for metals' oxides. It orders only 24 of 35 clear pairs of films rightly, and wrongly makes nitride faster than silica in dilute HF, and Ge slower than Si in H₂O₂.", {"for": ["OH⁻", "H₃O⁺ (hydrolysis)"], "about": "Water's own path also runs in such a bath, so a barrier above water's doesn't mean that this etchant slows the step."}, {"for": ["HF with H₃O⁺", "HCl"], "about": "The etchant's parts start together, and the cost of bringing them together from a dilute bath is left out."}], "members": [{"member": "OH⁻", "ωB97M-V": 38.5, "PBE0-D3(BJ)": 40.5, "r²SCAN-D4": 35.6, "LC-ωPBE-D3(BJ)": 42.0, "ωB97M-V in C-PCM": 45.5}, {"member": "H₃O⁺ (hydrolysis)", "ωB97M-V": 42.2, "PBE0-D3(BJ)": 48.7, "r²SCAN-D4": 36.8, "LC-ωPBE-D3(BJ)": 48.9, "ωB97M-V in C-PCM": 56.0}, {"member": "HF", "ωB97M-V": 30.1, "PBE0-D3(BJ)": 31.9, "r²SCAN-D4": 26.3, "LC-ωPBE-D3(BJ)": 31.7, "ωB97M-V in C-PCM": 35.6}, {"member": "F⁻", "ωB97M-V": 40.3, "PBE0-D3(BJ)": 41.7, "r²SCAN-D4": 37.7, "LC-ωPBE-D3(BJ)": 42.5, "ωB97M-V in C-PCM": 47.8}, {"member": "HF₂⁻", "ωB97M-V": 37.3, "PBE0-D3(BJ)": 37.9, "r²SCAN-D4": 30.7, "LC-ωPBE-D3(BJ)": 41.4, "ωB97M-V in C-PCM": 36.6}, {"member": "HF with H₃O⁺", "ωB97M-V": 30.7, "PBE0-D3(BJ)": 34.8, "r²SCAN-D4": 30.4, "LC-ωPBE-D3(BJ)": 34.5, "ωB97M-V in C-PCM": 44.4}, {"member": "H₃PO₄", "ωB97M-V": 33.0, "PBE0-D3(BJ)": 32.2, "r²SCAN-D4": 29.9, "LC-ωPBE-D3(BJ)": 35.6, "ωB97M-V in C-PCM": 40.5}, {"member": "HCl", "ωB97M-V": 26.6, "PBE0-D3(BJ)": 28.6, "r²SCAN-D4": 25.3, "LC-ωPBE-D3(BJ)": 27.7, "ωB97M-V in C-PCM": 31.0}, {"member": "H₂O₂, keeping its O–O bond", "ωB97M-V": 35.4, "PBE0-D3(BJ)": 34.9, "r²SCAN-D4": 32.9, "LC-ωPBE-D3(BJ)": 37.1, "ωB97M-V in C-PCM": 40.5}], "agreement": {"margin": 4.0, "all methods": {"on_each_member's_sign": {"agree": 9, "disagree": 0}, "on_each_pair's_order": {"agree": 15, "disagree": 1, "too_close_to_tell": 20}}, "PBE0-D3(BJ) against ωB97M-V": {"on_each_member's_sign": {"agree": 9, "disagree": 0}, "on_each_pair's_order": {"agree": 20, "disagree": 0, "too_close_to_tell": 16}, "mean_difference": 1.9, "mean_absolute_difference_as_percent_of_the_mean_size": 6.3, "mean_absolute_difference_in_changes_between_members_as_percent_of_their_mean_size": 41.1}, "r²SCAN-D4 against ωB97M-V": {"on_each_member's_sign": {"agree": 9, "disagree": 0}, "on_each_pair's_order": {"agree": 20, "disagree": 0, "too_close_to_tell": 16}, "mean_difference": -3.17, "mean_absolute_difference_as_percent_of_the_mean_size": 9.1, "mean_absolute_difference_in_changes_between_members_as_percent_of_their_mean_size": 36.0}, "LC-ωPBE-D3(BJ) against ωB97M-V": {"on_each_member's_sign": {"agree": 9, "disagree": 0}, "on_each_pair's_order": {"agree": 23, "disagree": 0, "too_close_to_tell": 13}, "mean_difference": 3.03, "mean_absolute_difference_as_percent_of_the_mean_size": 8.7, "mean_absolute_difference_in_changes_between_members_as_percent_of_their_mean_size": 31.4}, "ωB97M-V in C-PCM against ωB97M-V": {"on_each_member's_sign": {"agree": 9, "disagree": 0}, "on_each_pair's_order": {"agree": 18, "disagree": 1, "too_close_to_tell": 17}, "mean_difference": 7.09, "mean_absolute_difference_as_percent_of_the_mean_size": 20.8, "mean_absolute_difference_in_changes_between_members_as_percent_of_their_mean_size": 82.1}}}]}